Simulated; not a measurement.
{"formula": "K2Cd(CN)4", "space_group": "Fd-3m", "property": "the elastic constants, and the bulk, shear and Young's moduli", "method": {"name": "small strains, starting from the crystal as relaxed in optB88-vdW", "program": "VASP 6.6.1", "run_in": "optB88-vdW", "as_run": ["VASP strained the relaxed crystal, in optB88-vdW."], "in_general": "The cell is strained slightly along each independent direction, its atoms are relaxed, and the elastic constants are read from the stresses, in the ground state's own method and magnetic order. The moduli are Hill's means for a dense polycrystal at 0 K. They say how a perfect crystal gives at first, and nothing of when it yields or breaks. Our DFT code, VASP or ABINIT gives the forces and stresses, and our own scripts fit the constants to them. Outside our DFT code they also relax the atoms, and they correct VASP's stress for its cutoff."}, "notes": ["VASP strained the relaxed crystal, in optB88-vdW."], "structure": {"origin_choice": 2, "cell": {"a": 12.787}, "sites": [["K", "16c", 0, 0, 0], ["Cd", "8b", 0.375, 0.375, 0.375], ["C", "32e", 0.2752, 0.2752, 0.2752], ["N", "32e", 0.2225, 0.2225, 0.2225]], "relaxed_in": "optB88-vdW", "starting_structure": "a calculated one from the Materials Project"}, "values": {"bulk_modulus_in_GPa": 18, "shear_modulus_in_GPa": 2, "Young's_modulus_in_GPa": 6}, "notes_on_the_results": {"notes": ["Elastic constants in GPa (atoms relaxed under strains of about 1%): C₁₁ = 22.4, C₁₂ = 16.4, C₄₄ = 1.7.", "A polycrystal, by Hill's mean: bulk modulus 18.4 GPa, shear modulus 2.2 GPa, Young's modulus 6.2 GPa, Poisson's ratio 0.44."]}, "run_times": {"this_calculation": ["The learned potential PET-OMat, finite-difference Hessian to precondition DFT's relaxation, 3 runs (22 atoms): 7 to 11 s each on 4 vCPUs (AMD EPYC), summing to 26 s.", "VASP, optB88-vdW relaxation in a fixed cell for the elastic constants, 3 runs (22 atoms, 4×4×4 k-mesh): from 2.3 min (2 steps) to 13 min (6 steps) on 32 vCPUs (Intel Xeon), summing to 28 min.", "Together these used 15 vCPU-hours."]}}